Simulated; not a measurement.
{"formula": "Cs2PaNp3O12", "space_group": "P-1", "property": "effective masses", "method": {"name": "r²SCAN without spin–orbit coupling or phonons, as the bare bands' conductivity masses, averaged over each edge's carriers at 300 K", "program": "The DFT code and BoltzTraP2 26.3.1"}, "notes": ["A carrier's mass is the harmonic mean over directions.", "The distance to the next band is the least at one k-point, among the states within 0.1 eV of the edge.", "A density-of-states mass is that of one band with both spins which would hold as many carriers.", "The moments are held in their order, which a real crystal may have lost at 300 K. Another order, even of nearly the same energy, can halve or double a heavy mass.", "Values are capped at 50 mₑ. A heavier mass is only rough, and the interpolation's noise can make it far too light.", "In reality an actinide's 5f bands are much changed by spin–orbit coupling and by correlation, which are left out, so the figures for any edge that is made of them are only a rough guide.", "Coordinates of k are in the reciprocal axes of the conventional cell.", "The remaining notes are on the crystal's structure and ground state.", "The crystal's structure is within 0.1 Å of space group C2/m.", "Few compounds of Pa have been made, so a missing competing phase is likelier than usual.", "A partly filled 5f shell has several states in r²SCAN, and a calculation can end in one that is up to 0.1 eV per atom above the lowest, with another gap and another ranking of the magnetic orders. An order of the 5f electrons can distort a crystal far more here than it really does: in our tests it strained a cubic one by 3.5%.", "The ground state's moments on neptunium are the spins alone, without the orbital moments that spin–orbit coupling brings. The real moments on neptunium, and their order, may be quite different, or they may vanish.", "r²SCAN puts the filled 5f levels of neptunium too high and the empty ones too low, so the real gap may be much wider than r²SCAN's, as it was by 1.5 to 2 eV in our tests of three dioxides.", "The ground state's two gaps alone don't show whether spin–orbit coupling has inverted the bands.", "With spin–orbit coupling a gap in r²SCAN is usually too narrow, unless the bands are inverted, so it needn't be nearer the real one than the gap without.", "r²SCAN can choose the wrong magnetic order, or give one to a crystal that really has none."], "caution": "Some of these results are doubtful; see the notes after them.", "values": {"electron_mass_mₑ": 5.5, "electron_masses_by_direction_mₑ": {"along [10−1]": 1.9, "at 2° from the normal to the ac plane": "over 50", "at 2° from [101]": "over 50"}, "electron_density_of_states_mass_mₑ": 7.3, "effective_density_of_conduction_states_at_300_K_per_cm3": 4.9e+20, "conduction_bottom_at": "Γ", "distance_to_the_next_conduction_band_of_its_spin_eV": 0.06, "distance_to_the_conduction_bottom_of_the_other_spin_eV": 0.04, "hole_mass_mₑ": 18, "hole_masses_by_direction_mₑ": {"along c": 6.6, "at 16° from the normal to the bc plane": "over 50", "at 4° from the normal to the ac plane": "over 50"}, "hole_density_of_states_mass_mₑ": 9.2, "effective_density_of_valence_states_at_300_K_per_cm3": 7.1e+20, "valence_top_at": "zone-boundary point k = (0.5, 0.5, 0.5)", "distance_to_the_next_valence_band_of_its_spin_eV": 0.3, "distance_to_the_valence_top_of_the_other_spin_eV": 0.79}, "structure": {"cell": {"a": 7.886, "b": 7.893, "c": 7.897, "alpha": 60.19, "beta": 60.57, "gamma": 60.36}, "sites": [["Cs", "2i", 0.3914, 0.8654, 0.3836], ["Pa", "1a", 0, 0, 0], ["Np", "1c", 0, 0.5, 0], ["Np", "1e", 0.5, 0.5, 0], ["Np", "1g", 0, 0.5, 0.5], ["O", "2i", 0.0646, 0.183, 0.6835], ["O", "2i", 0.0741, 0.2033, 0.0663], ["O", "2i", 0.0806, 0.5507, 0.6669], ["O", "2i", 0.3085, 0.43, 0.3081], ["O", "2i", 0.3157, 0.8163, 0.9331], ["O", "2i", 0.3337, 0.4452, 0.9225]], "relaxed_in": "r²SCAN", "starting_structure": "a calculated one from the Alexandria database"}, "ground_state": {"method": "r²SCAN", "program": "dft", "energy_above_hull_meV_per_atom": 1, "magnetic_order": "ferrimagnetic"}, "notes_on_the_results": {"notes": ["Electrons, whose edge lies at Γ: 1.90 mₑ along [10−1], 65 at 2° from the normal to the ac plane and 220 at 2° from [101], with a harmonic mean of 5.49. Their density-of-states mass, that of one band with both spins which would hold as many carriers as all their valleys do, is 7.27 mₑ. At the edge's own wavevector, the next band of its spin lies 0.10 eV higher. Among the states within 0.1 eV of the edge, that vertical distance falls to about 0.06 eV. The other spin's edge lies about 0.04 eV higher.", "Holes, whose edge lies at the zone-boundary point k = (0.5, 0.5, 0.5): 6.61 mₑ along c, 66 at 16° from the normal to the bc plane and 210 at 4° from the normal to the ac plane, with a harmonic mean of 17.5. Their density-of-states mass, that of one band with both spins which would hold as many carriers as all their valleys do, is 9.25 mₑ. At the edge's own wavevector, the next band of its spin lies 0.41 eV lower. Among the states within 0.1 eV of the edge, that vertical distance falls to about 0.30 eV. The other spin's edge lies about 0.79 eV lower.", "HSE06 puts the conduction bottom at zone-boundary point k = (0, 0.5, 0), so the electrons' masses may differ from these.", "HSE06 puts the valence top at zone-boundary point k = (0, 0, 0.5), so the holes' masses may differ from these.", "The gap of these bands, 1.11 eV, is well under HSE06's, 3.11, so their edges may be other states than the real ones, or have other shapes.", "The remaining notes are on the crystal's structure and ground state.", "The crystal's relaxation began in space group R-3m with 18 atoms in the primitive cell, and didn't keep that symmetry."], "on_the_method": {"known_error": "We have no test on magnets or on bands as narrow as its electrons' and holes', whose masses depend strongly on the functional, and whose real carriers often hop as small polarons."}}, "run_times": {"this_property": ["r²SCAN single point with band energies, 5 runs (18 atoms, 5×5×5 k-mesh, spin-polarised): from 3.3 min (bands at 1 k-point) to 4.6 min (bands at 320 k-points) on 16 vCPUs (AMD EPYC), summing to 20 min.", "BoltzTraP2, band interpolation and Boltzmann transport (18 atoms, 15 bands, 367 irreducible k-points): 6 s on 4 vCPUs (Intel Xeon).", "Together these used 5.4 vCPU-hours."]}}